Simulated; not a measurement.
{"formula": "SrGa2Ge2O8", "space_group": "P2_1/c", "property": "self-trapping of a carrier as a small polaron", "of": {"carrier": "electron"}, "method": {"name": "r²SCAN supercell at one k-point, searched from several distortions in PBEsol, with the carrier's self-interaction avoided by taking its energy from an orbital of the distorted, neutral cell and its forces from a run with a twentieth of it, and corrected for the cell's size", "program": "VASP 6.6.1, with our DFT code for the permittivities, and pydefect 0.10.1 for the correction", "known_error": "In 34 cases in oxides and halides, of which only three were free holes, it agreed with measurement on whether a carrier traps itself."}, "notes": ["A starting distortion around a single atom was calculated for Ga and Ge, and for no other element.", "The remaining notes are on the crystal's structure and ground state.", "The gap in r²SCAN is typically 20 to 30% too narrow, by our tests."], "values": {"trapping_energy_eV": 0.0}, "structure": {"cell": {"a": 8.592, "b": 9.694, "c": 9.214, "beta": 90.51}, "sites": [["Sr", "4e", 0.2499, 0.0869, 0.1152], ["Ga", "4e", 0.069, 0.6934, 0.0532], ["Ga", "4e", 0.4329, 0.0762, 0.7348], ["Ge", "4e", 0.0618, 0.0799, 0.7428], ["Ge", "4e", 0.4411, 0.6986, 0.0575], ["O", "4e", 0.0166, 0.0789, 0.3089], ["O", "4e", 0.0666, 0.6271, 0.6183], ["O", "4e", 0.0697, 0.1976, 0.6001], ["O", "4e", 0.2448, 0.075, 0.8292], ["O", "4e", 0.2614, 0.6348, 0.0022], ["O", "4e", 0.4243, 0.1981, 0.5843], ["O", "4e", 0.433, 0.6296, 0.6174], ["O", "4e", 0.4809, 0.0917, 0.3055]], "relaxed_in": "r²SCAN", "starting_structure": "a measured one from the Crystallography Open Database"}, "ground_state": {"method": "r²SCAN", "program": "our DFT code", "energy_above_hull_meV_per_atom": 0, "magnetic_order": "none"}, "notes_on_the_results": {"notes": ["The supercell has 104 atoms, and its images lie 12.5 Å apart. In that cell, at one mean-value k-point, away from Γ, VASP relaxed five starting distortions with PBEsol, and then with r²SCAN the two lowest that stayed localised and the likeliest that didn't. In r²SCAN, at that k-point, the undistorted cell's lowest empty orbital is 60% on O, 19% on Ga and 18% on Ge, counting only what lies within spheres about the atoms, which would miss much of it if it is s-like. The electron's level is the energy of the lowest empty orbital of the distorted, neutral cell.", "A localised electron is only metastable, and costs 0.09 eV more than a free one at the conduction-band bottom. So the trapping energy is given as 0, though that cost is within this method's error. Its level lies 2.23 eV below that edge, and the distortion costs 2.32 eV.", "34% of its orbital is on one Ge, with 52% in all on three O nearby. The Ge's 4 bonds to O, of 1.77 Å, lengthen by between 0.07 and 0.14 Å. The Ge moves 0.36 Å relative to those neighbours.", "These energies already include pydefect's correction for the cell's small size, mostly for the ions' polarisation beyond it. It lowers the electron's energy by 0.36 eV and deepens its level by 0.72 eV, but those parts depend on the supercell, and only the totals belong to the crystal. The correction uses a high-frequency permittivity of 2.9, and a static permittivity of 7.0 to 7.6 by axis."]}, "run_times": {"this_property": ["Our DFT code, r²SCAN single point (52 atoms, 16 k-points): 18 s on 16 vCPUs (AMD EPYC).", "Our DFT code, r²SCAN DFPT Γ-point phonons, permittivity and Born charges with their ground state (52 atoms, 16 k-points, further k-points of its own for the field's response): 5.2 min on 16 vCPUs (AMD EPYC).", "pydefect, finite-size charge corrections, 5 runs: 2 to 3 s each on 4 vCPUs (AMD EPYC), summing to 14 s."]}}